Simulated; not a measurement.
{"formula": "MoS2", "space_group": "P6_3/mmc", "property": "point defect", "of": {"defect": "Mo on S's site"}, "method": {"name": "r²SCAN+rVV10 supercell at one k-point, searched from several starting structures in PBEsol, corrected for its size, and set against HSE06's band edges, with the energies of the states that are stable or nearly so from a larger supercell of 114 atoms", "program": "VASP 6.6.1, with our DFT code for the band edges and the permittivity, and pydefect 0.10.1 for the correction", "known_error": "This sort of defect wasn't checked systematically, but donors' levels deeper than 0.1 eV were 0.4 eV from measured ones on average, and anion vacancies' 0.6 eV; formation energies were 0.5 eV off for Schottky and Frenkel pairs, nearly all in halides, and a like calculation of neutral oxygen vacancies was 0.8 eV off; those tests had no larger supercell."}, "notes": ["Charges from +2 to −2 were calculated, in a supercell of 54 atoms whose images lie 9.5 Å apart. There, at one mean-value k-point, away from Γ, VASP relaxed 22 defect structures with PBEsol, and then, with r²SCAN+rVV10, the best at each charge that the defect held. A relaxation stops, often at its first step in the second functional, once it is predicted to gain under 4 meV more in the first or 8 meV in the second, and that gain is counted. One that runs out of steps may have up to 50 meV left. The size correction (after Kumagai and Oba) uses a static permittivity of 5.6 to 14.8 by axis.", "Where Mo has a partly filled d or f shell, its levels are less sure, since r²SCAN misplaces such a shell."], "caution": "Some of these results are doubtful; see the notes after them.", "structure": {"cell": {"a": 3.176, "c": 12.514}, "sites": [["Mo", "2b", 0, 0, 0.25], ["S", "4f", "1/3", "2/3", 0.1258]], "relaxed_in": "r²SCAN+rVV10", "starting_structure": "a calculated one from the Materials Project"}, "values": {"host_band_gap_eV": 1.44, "stable_charges": null, "transition_levels": [{"charges": "+1/0", "above_valence_band_eV": 0.51, "below_conduction_band_eV": 0.93}], "formation_energy_with_fermi_level_at_valence_band_top_eV": {"+1": 2.66, "0": 3.16, "-1": 4.81}, "formation_energy_with_fermi_level_in_mid_gap_eV": 3.16, "growth_for_these_energies": {"favours_the_defect": "most", "chemical_potentials_from_elements_at_0_K_eV": {"Mo": 0.0, "S": -1.48}, "in_equilibrium_with": ["elemental Mo"]}, "opposite_growth": {"chemical_potentials_from_elements_at_0_K_eV": {"Mo": -2.96, "S": 0.0}, "in_equilibrium_with": ["elemental S"], "adds_to_formation_energy_eV": 4.44}, "unpaired_electrons": {"+1": 1, "0": 2}, "capture_of_a_carrier": {"charge_before": 1, "captures": "electron", "zero_phonon_line_eV": 0.93, "relaxation_energy_eV": 0.07, "mean_phonon_energy_meV": null, "huang_rhys_factor": null, "classical_barrier_to_nonradiative_capture_eV": null, "emission_peak_if_radiative_eV": 0.86, "emission_width_at_300_K_eV": 0.14}}, "ground_state": {"method": "r²SCAN+rVV10", "program": "our DFT code", "energy_above_hull_meV_per_atom": 5, "magnetic_order": "none"}, "notes_on_the_results": {"notes": ["The perfect crystal gains by a distortion that a defect or a carrier set off in another calculation, so it is probably unstable at 0 K, and these numbers are for the undistorted form.", "Aligned by the mean electrostatic potential, HSE06's valence-band top lies 0.28 eV below r²SCAN+rVV10's, and its conduction-band bottom 0.11 eV above r²SCAN+rVV10's, whose gap is 1.05 eV with the supercell's settings. Unless it is said below, a deep level stays put while those edges move, so its depth changes by that edge's shift.", "With r²SCAN+rVV10, VASP also relaxed the states that are stable or nearly so in a larger supercell, of 114 atoms whose images lie 13.8 Å apart, and corrected them likewise. That changed their energies by +0.06 eV at +1, −0.05 eV at 0 and −0.10 eV at −1. The results include those changes, while the structures, the relaxation that follows a capture and any other state's energy are the first cell's. Counting from the valence-band top, the first cell alone gave (+1/0) at 0.62 eV. A still larger cell might move (+1/0) by up to as much again, either way.", "It isn't known whether the defect can turn negative.", "At a charge of 0, with two unpaired electrons and 65% of the atoms' spin on one Mo, it has 3 S at 2.55 to 2.64 Å and 2 Mo at 2.71 Å, where S had 3 Mo at 2.40 Å, and lies 1.0 Å off the site. At a charge of +1, with one unpaired electron and 73% of the atoms' spin on one Mo, it has 3 S at 2.49 to 2.63 Å and 2 Mo at 2.69 Å, where S had 3 Mo at 2.40 Å, and lies 1.0 Å off the site.", "At a charge of −2 it or the atoms near it can rearrange, but the best such structure that was found misses being stable by 0.58 eV where it comes nearest: it has 3 S at 2.38 to 2.48 Å and 2 Mo at 2.67 Å, where S had 3 Mo at 2.40 Å, and lies 1.2 Å off the site.", "At a charge of +1 the defect can capture an electron from the conduction-band bottom, which frees 0.93 eV. The atoms then move, by 1.3 amu^½ Å in mass-weighted distance, and give 0.07 eV to phonons, so the emission peaks at 0.86 eV. They relax too little within the cell for the phonons' energy to be told from noise, but by a classical estimate the band is 0.14 eV wide at half its height at 300 K. As it came, that energy is 28 meV, for a Huang–Rhys factor of 2.3, which is only for information. The two states' parabolas cross 2.9 eV up, which is the classical barrier to capture without light. Any error in HSE06's gap passes into these energies. With so little relaxation the barrier can't be told from noise either. In our tests in GaN, this method's emission peaks were 0.15 to 0.9 eV too low.", "A separate search, for the crystal's doping limits, found this defect lower in the first supercell, with a formation energy at the valence-band top of 5.46 eV at a charge of −2. So which charges are stable isn't settled, nor is any level or energy that this undercuts.", "These numbers aren't settled, and are only for information. The charges that came out stable are +1 and 0. With the Fermi level at the valence-band top, the formation energy came out at 3.42 eV at a charge of +2 and 6.62 eV at −2.", "At a charge of −1, where it isn't stable, the last carriers may be the band's own, which only so small a cell holds near the defect. Each charge's spin was chosen in PBEsol, at a k-point that splits degenerate levels, so a higher one may be the true one. An electron that might trap itself beside it wasn't sought. Only the nearest neighbours are listed, so longer bonds may be left out.", "The remaining notes are on the crystal's structure and ground state.", "The crystal lies 5 meV per atom above another structure of this formula, a measured one (COD 1531960) in space group P6_3/mmc too but with its atoms arranged differently.", "At its size, the gap in r²SCAN+rVV10 is typically 20 to 40% too narrow, by our tests, and can be under half the real one."]}, "run_times": {"this_property": ["Our DFT code, r²SCAN single point, 2 runs (6 atoms): 3 s (98 k-points) and 3 s (432 k-points) on 4 vCPUs.", "Our DFT code, r²SCAN single point with band energies, 4 runs (6 atoms): from 3 s (98 k-points, bands at 6 k-points) to 6 s (243 k-points, bands at 4 k-points) on 4 vCPUs, summing to 18 s.", "Our DFT code, HSE06 single point with band energies (6 atoms, 243 k-points, bands at 3 k-points): 27 s on 16 vCPUs (AMD EPYC).", "Our DFT code, r²SCAN DFPT Γ-point phonons, permittivity and Born charges with their ground state (6 atoms, 243 k-points, 243-point k-mesh for the density and further k-points of its own for the field's response): 13 s on 16 vCPUs (AMD EPYC).", "pydefect, finite-size charge corrections, 27 runs: 2 to 4 s each on 4 vCPUs (Intel Xeon), summing to 79 s.", "Its runs, timed or not, include those on the perfect crystal, and any on an element, but not those behind its hull of competing phases."]}}